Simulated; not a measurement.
{"formula": "CaPtAl2", "space_group": "R3m", "property": "relaxed structure and formation energy", "method": {"name": "r²SCAN", "program": "dft", "known_error": "On alloys and other crystals with few anions or none in our tests, it missed measured formation enthalpies by 0.05 eV per atom and volumes by 1.5% on average. Its competing phases and elements may have used any of our builds. Put on one zero, their energies agreed within 0.13 meV per atom in nine of ten, but about one magnetic run in fifty ended in another state."}, "notes": ["A learned potential took the relaxation's first steps, and DFT finished it. No distortion of lower symmetry was looked for, except any that an order of spins or orbitals brings, so the crystal may be unstable against one.", "The values with spin–orbit coupling rest on a further run, with no atom moved. All the others leave it out.", "The hull is built from a list of measured and predicted phases of these elements, in the same method. Most of those were relaxed by a learned potential and then loosely by DFT, which in a few left the potential's cell as it was.", "In our tests the cohesive energies of 22 transition metals missed by 0.4 eV per atom on average, and a compound carries its elements' errors in proportion.", "The states at the Fermi level are averaged over about 0.1 eV.", "A label such as Al1 counts that element's sites, in the structure's order.", "The formation energy is relative to fcc Ca, fcc Pt and fcc Al."], "structure": {"cell": {"a": 4.319, "c": 15.925}, "sites": [["Ca", "3a", 0, 0, 0], ["Pt", "3a", 0, 0, 0.1853], ["Al", "3a", 0, 0, 0.5387], ["Al", "3a", 0, 0, 0.8022]], "relaxed_in": "r²SCAN", "before_relaxation": {"source": "a calculated one from the Alexandria database", "space_group": "R3m", "cell": {"a": 4.354, "c": 15.812}, "sites": [["Ca", "3a", 0, 0, 0], ["Pt", "3a", 0, 0, 0.1862], ["Al", "3a", 0, 0, 0.5388], ["Al", "3a", 0, 0, 0.8017]]}}, "values": {"formation_energy_eV_per_atom": -0.855, "energy_above_hull_meV_per_atom": 78, "cohesive_energy_eV_per_atom": 4.59, "band_gap_eV": 0.0, "states_at_fermi_level_per_eV_per_atom": 0.39, "unenhanced_sommerfeld_coefficient_mJ_per_K2_per_mol_of_atoms": 0.92, "density_g_per_cm3": 5.6, "volume_Å3_per_atom": 21.44, "magnetic_order": "none", "formation_energy_with_spin_orbit_eV_per_atom": -0.848, "band_gap_with_spin_orbit_eV": 0.0, "states_at_fermi_level_with_spin_orbit_per_eV_per_atom": 0.39, "dimensions_of_bonding": 3, "is_polar": true, "nearest_neighbours_Å": {"Pt–Al": 2.51, "Ca–Pt": 2.95}, "neighbours": {"Ca": "4 Pt (1 at 2.95 and 3 at 3.43 Å) and 7 Al (1 at 3.15, 3 at 3.22 and 3 at 3.30 Å)", "Pt": "6 Al (3 at 2.51 and 3 at 2.62 Å) and 4 Ca (1 at 2.95 and 3 at 3.43 Å)", "Al1": "3 Pt at 2.51 Å, 3 Al at 2.73 Å and 3 Ca at 3.22 Å", "Al2": "3 Pt at 2.62 Å, 3 Al at 2.73 Å and 4 Ca (1 at 3.15 and 3 at 3.30 Å)"}, "lowest_mixture_of_other_formulas": [{"formula": "Ca2Pt2Al3", "space_group": "C2/m", "share_of_atoms": 0.583, "formation_energy_eV_per_atom": -0.966, "structure_is_from": "Alexandria"}, {"formula": "Ca2Pt3Al9", "space_group": "Cmcm", "share_of_atoms": 0.292, "formation_energy_eV_per_atom": -0.869}, {"formula": "Ca2PtAl3", "space_group": "P6_3/mmc", "share_of_atoms": 0.125, "formation_energy_eV_per_atom": -0.747, "structure_is_from": "Alexandria"}], "energy_above_that_mixture_meV_per_atom": 55}, "notes_on_the_results": {"notes": ["The crystal lies 78 meV per atom above another structure of this formula, one built by analogy with a form of CaPtIn₂, in space group Cmcm. That structure has a formation energy of −0.933 eV per atom and 19.8 Å³ per atom, and is listed with 8 atoms in its primitive cell. On its own mesh of k-points, that structure's gap is zero in r²SCAN.", "No moments survive from a start with parallel spins."]}, "run_times": {"relaxation_and_ground_state": ["The learned potential PET-MAD, first guess at the structure, which DFT may not use (4 atoms): 18 s on 4 vCPUs (AMD EPYC).", "r²SCAN single point, 3 runs (4 atoms): from 9 s (448 k-points, spin-polarised, light settings) to 10 s (128 k-points, spin-polarised) on 4 vCPUs (Intel Xeon), summing to 28 s.", "r²SCAN relaxation (4 atoms, 500 k-points, 6 steps): 16 s on 4 vCPUs (Intel Xeon).", "r²SCAN relaxation (4 atoms, 2,560 k-points, 5 steps): 23 s on 16 vCPUs (Intel Xeon).", "r²SCAN single point with band energies (4 atoms, 675 k-points, bands at 264 k-points): 17 s on 4 vCPUs (Intel Xeon).", "r²SCAN single point with density of states (4 atoms, 2,000 k-points): 24 s on 4 vCPUs (Intel Xeon).", "r²SCAN+SOC single point with density of states (4 atoms, 2,000 k-points): 19 s on 16 vCPUs (Intel Xeon).", "Together these used 18 vCPU-minutes."]}}